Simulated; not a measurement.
{"formula": "YNiSn2", "space_group": "Immm", "property": "Bader charges", "method": {"name": "r²SCAN, with Bader's analysis of the density", "program": "our DFT code", "known_error": "In our tests on over 100 crystals, our DFT code's and VASP's mean charges of an element differed by 0.01 e in the median, and by about 0.3 e at most, in perchlorates, where our DFT code's match a calculation with all the electrons."}, "notes": ["Sites are numbered by element in the order of the structure's list, and are given only where an element's atoms differ by 0.05 e or more.", "A Bader charge is not an oxidation state: in a salt it's usually smaller, and in an alloy it also counts how the atoms share the space.", "Our own script averages the atoms' charges, and gives any maximum of the density on a bond between two like atoms of a non-metal or metalloid to those atoms.", "Electrons between the atoms, as in an electride, count as an atom's unless the density has a maximum there.", "The values leave out spin–orbit coupling."], "caution": "The crystal's structure or ground state is in some doubt; see the notes after the results.", "values": {"mean_charges_e": {"Y": 1.63, "Ni": -0.73, "Sn": -0.45}, "charges_of_unlike_sites_e": {"Y1": 1.69, "Y2": 1.57, "Sn1": -0.35, "Sn2": -0.93, "Sn3": -0.26}, "mean_basin_volumes_Å3": {"Y": 17.0, "Ni": 17.1, "Sn": 26.2}}, "structure": {"cell": {"a": 4.411, "b": 9.147, "c": 17.139}, "sites": [["Y", "4g", 0, 0.2363, 0], ["Y", "4i", 0, 0, 0.2045], ["Ni", "8l", 0, 0.2531, 0.3523], ["Sn", "4i", 0, 0, 0.4168], ["Sn", "4j", 0.5, 0, 0.0804], ["Sn", "8l", 0, 0.3362, 0.1972]], "relaxed_in": "r²SCAN", "starting_structure": "a calculated one from the Alexandria database"}, "ground_state": {"method": "r²SCAN", "program": "our DFT code", "energy_above_hull_meV_per_atom": 32, "magnetic_order": "none"}, "notes_on_the_results": {"notes": ["The remaining notes are on the crystal's structure and ground state.", "The crystal lies 32 meV per atom above another structure of this formula, one from the Materials Project in space group Pnma."]}, "run_times": {"this_property": ["Our DFT code, r²SCAN single point with Bader charges (16 atoms, 288 k-points): 22 s on 16 vCPUs (Intel Xeon)."]}}